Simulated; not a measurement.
{"formula": "AlNbO4", "space_group": "C2/m", "property": "barrier to an ion's migration", "of": {"ion": "O", "charge": -2, "mechanism": "vacancy", "path": "the easiest"}, "method": {"name": "r²SCAN in a supercell, on paths from nudged elastic bands in the learned potential PET-MAD", "program": "The DFT code, with UPET 0.3.1 and ASE 3.30 for the paths", "known_error": "For doubly charged ions in crystals without moments we have compared only four barriers with measurements, which plain r²SCAN missed by 0.1 to 0.3 eV, three of them too low."}, "notes": ["The barrier is the least energy, above the lowest form of one isolated vacancy, at which the hops that were found join into an endless path. The energy to make the vacancy, its binding to other defects, and zero-point motion are left out.", "The supercell has 72 atoms and repeats every 9.3 Å, with the crystal's lattice held. The vacancy is made by removing O²⁻, against a uniform background charge, so no polaron goes with it.", "The potential's own values come from structures that the learned potential PET-MAD relaxed and DFT didn't. The potential was trained on r²SCAN, and has no notion of charge.", "An element's sites are numbered in the order in which the structure lists them.", "Fixed settings of the search for hops, unless a run says otherwise: BFGS relaxes the defect's forms to 0.015 eV/Å or for 150 steps, whichever comes first. A band starts with 5 to 9 images between its ends, and has springs of 1 eV/Å² and the improved tangent. FIRE moves it to 0.3 eV/Å or for 25 steps, and then, with its top image climbing and looser limits for the others, to 0.04 eV/Å or for 80 steps. A band that passes a resting place is split there. A top image that hasn't settled is then moved on its own, by BFGS. A hop is given up if its ends relax to other places, if over 0.12 eV/Å is left on its top image, or if an atom jumps over 2.2 Å between images. In a larger cell BFGS relaxes each form and saddle to 0.01 eV/Å or for 110 steps, with a saddle kept from moving along its band. Any band still running 120 minutes into the search is stopped, and so is any relaxation at 180 minutes.", "Fixed settings of DFT's correction of a hop: it takes up to 10 quasi-Newton steps, which start from the potential's force constants and move no atom over 0.2 Å. They end once the next is predicted to change the energy by under 0.02 eV, or 0.06 after the last that is allowed, and that change is added. A saddle whose first forces reach 0.15 eV/Å (rms) is also tested by a step off it, if any step is left.", "The remaining notes are on the crystal's structure and ground state.", "In a wide-gap oxide of Ti, V, Nb, Ta, Mo or W, the gap in r²SCAN is typically 0 to 15% below the measured edge of absorption, by our tests."], "caution": "Some of these results are doubtful; see the notes after them.", "values": {"barrier_eV": 0.84, "path_crosses_the_crystal": "along b", "hops_calculated_in_DFT": [{"between": "O3 and O3", "length_Å": 2.58, "saddle_above_the_lowest_form_eV": 0.84}, {"between": "O3 and O4", "length_Å": 2.49, "saddle_above_the_lowest_form_eV": 0.96}], "energy_above_the_lowest_form_eV": {"O3": 0.0, "O2": 0.04}, "neighbours_of_the_moving_ion": {"at_the_limiting_saddle": "2 Al at 1.73 Å and 4 O at 2.48 to 2.54 Å", "nearest_other_atom_there": "Nb at 2.88 Å", "nearest_Al_there_had_they_not_moved": "1.46 Å", "nearest_Al_when_it_is_on_its_lattice_site": "3 at 1.93 to 1.97 Å"}, "by_the_learned_potential_alone": {"barrier_without_size_correction_eV": 0.91, "energies_along_the_limiting_hop_without_size_correction_eV": [0.0, 0.24, 0.69, 0.91, 0.56, 0.18, 0.01], "limiting_hop_bows_by_Å": 0.1}}, "structure": {"cell": {"a": 12.135, "b": 3.766, "c": 6.482, "beta": 107.77}, "sites": [["Al", "4i", 0.2021, 0, 0.3235], ["Nb", "4i", 0.1047, 0, 0.7369], ["O", "4i", 0.0572, 0, 0.3624], ["O", "4i", 0.1409, 0, 0.0265], ["O", "4i", 0.2631, 0, 0.6418], ["O", "4i", 0.3575, 0, 0.2964]], "relaxed_in": "r²SCAN", "starting_structure": "a calculated one from the Materials Project"}, "ground_state": {"method": "r²SCAN", "program": "dft", "energy_above_hull_meV_per_atom": 0, "magnetic_order": "none"}, "notes_on_the_results": {"notes": ["As the potential relaxes it in this supercell, without DFT, the vacancy is lowest at O3. It is 0.22 eV higher at O2, 0.82 eV higher at O1 and 0.86 eV higher at O4.", "The barrier isn't corrected for the strain between the defect and its periodic copies, which is often worth 0.1 eV. The potential's correction, from a cell of 288 atoms (14.8 Å), wasn't applied, since its energies, on structures that it relaxed and DFT didn't, shift there against each other by up to 0.24 eV, which is more than strain would explain, so the cell's size may matter more than usual. By a sum over point charges, the charge's interaction with its copies makes the barrier too high by about 0.5 eV divided by the static permittivity, which wasn't calculated.", "On the potential's vacancy and saddle, r²SCAN found forces of 0.21 eV/Å (rms). Relaxing them in r²SCAN moved atoms by up to 0.08 Å. That took 1 step for the vacancy and 1 step for the saddle.", "Joining hops into one network in all three directions takes 1.77 eV, by a calculation that rests partly on structures which only the potential relaxed.", "In the supercell the potential has 0.91 eV for the saddle that limits its own easiest path, and on the same structures, with no atom moved, a second potential, PET-OMat, has 1.04 eV.", "The search follows a limited number of forms and hops, and can miss a lower path. Of 25 candidate hops, 9 were followed to a saddle."]}, "run_times": {"this_property": ["The learned potential PET-MAD, relaxations and nudged elastic bands for a vacancy's hops (71 atoms, at least 9 paths, minima and saddles relaxed again with 287 atoms): 9.8 min on 16 vCPUs (AMD EPYC).", "The learned potential PET-MAD, finite-difference Hessian to precondition DFT's steps, 4 runs (71 atoms): 65 to 70 s each on 4 vCPUs (AMD EPYC), summing to 4.5 min.", "r²SCAN single point, 10 runs (71 atoms, 1 k-point, charged cell): 12 to 17 s each on 4 vCPUs (AMD EPYC), summing to 2.3 min.", "Together these used 3.1 vCPU-hours."]}}